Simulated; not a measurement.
{"material": "amorphous In₂O₃", "defect": "Al in place of In", "method": "These results are calculated by density functional theory, in the hybrid HSE06 unless a key names another functional. The film is modelled by 6 periodic cells, with no surface, which were chosen from 8 for a low energy and a wide gap. First the learned potential PET-MAD-S 1.6 quenched them from the melt at about 60 K/ps, with springs to keep hot anions from pairing. r²SCAN then aged each by keeping whichever of over 100 local disturbances lowered it, and r²SCAN+rVV10 relaxed it to zero stress. Plain r²SCAN then relaxed its atoms once more. Each site is a random In atom of a cell. The film only relaxes about the defect, and isn't melted or annealed with it, so an impurity that was there during growth may be bonded otherwise. Our plane-wave PAW DFT code relaxed each charge at fixed volume and spin, first in r²SCAN (500 eV) from distorted starts and from the neighbouring charges' structures, and then in HSE06 (450 eV) from the best of those, at the k-point (¼, ¼, ¼), with Γ too for the band edges. Spin–orbit coupling and zero-point motion are left out. Charged cells have Kumagai and Oba's correction, and vertical levels that of Gake et al., both in our own code, with the film's dielectric constants from perturbation theory in r²SCAN, at Γ in one to three of its cells.", "known_error": "In our tests, mostly on vacancies, H and main-group guests in oxides and nitrides, a site's thermodynamic level in HSE06 moved by 0.05 eV in VASP at the same structures (root mean square), by 0.2 in a cell four times as large, and by 0.2 with 60% more starts, which moved a mean of six sites by 0.1. Most hardly moved, and a few by 1 eV or more. Those starts moved HSE06's vertical levels by 0.4 eV, and formation energies in both HSE06 and r²SCAN by 0.2, apart from two sites in Si₃N₄. Where we compared them, HSE06's gaps of such cells lay from about 1.5 eV under measured ones (SiO₂ and AlN) to about 1 over (Nb₂O₅), so whether a level near an edge is in a real film's gap isn't settled.", "check_against_measurements": "In HSE06, eleven vertical levels in amorphous oxides were 0.9 eV from measured absorption, photoemission and detrapping energies (root mean square), which misses our bar of 0.6, though an absorption also has the attraction that these leave out. The error in a change was 1.2 eV, against 2.1 for predicting none. HSE06's thermodynamic levels in two silicate glasses failed against redox potentials in melts: under 80% of pairs were in order, and changes were worse than predicting none. A melt compensates each charge and these cells don't, and the errors follow the defect's charge, by about 1 eV for each unit.", "definitions": "A level is the Fermi level at which two relaxed charges are equal in energy, whatever barrier lies between them. A vertical level keeps the atoms of its first charge, and has no attraction between electron and hole. Each method's edges are its own highest filled and lowest empty levels of the same cell with nothing added. They can be tail states, and they and the film's own traps can lie on the miscoordinated atoms that a fast quench leaves. U is the level at which a charge gains an electron less that at which it loses one. It is given only at sites where every carrier is on or beside the defect, and the spin on the Al changes in both steps with no bond between anions made or broken, so its mean needn't be the difference of the mean levels. A carrier counts as spread if under about half of it lies in a sphere of 15 atoms' volume. So small a cell can't hold a shallow, hydrogen-like state. A state with no unpaired electron is spin-restricted. Each method has its own state of each charge, which is the lowest that it found, except that one with a spread carrier has to be 0.7 eV lower to count, and one with a carrier trapped elsewhere 0.5 eV. Charges that weren't tried can be lower, as the film itself can trap further carriers. A bond is any contact within 0.45 Å of the covalent radii's sum that no third atom bridges at over 80°. Formation energies have the Fermi level at the method's own valence edge, and exchange atoms with fcc Al and tetragonal In. They leave out what the glass itself gained, where undoing the defect shows a gain. If the Al held all the change, its formal valence would be the charge plus 3. An atom's spin or share is that in its Voronoi cell.", "charges_tried": ["+1", "0", "−1"], "site": "4 of 6", "place_angstrom": [10.3, 5.1, -0.12], "bonds_of_the_In_that_was_there_in_r2scan": "O at 2.09, O at 2.13, O at 2.15, O at 2.15, O at 2.24, O at 2.48 Å", "the_host_cells_atoms_by_number_of_bonds_in_r2scan": {"In": {"5": 16, "6": 25, "7": 1}, "O": {"3": 15, "4": 48}}, "structure_before_relaxing_made_from_the_r2scan_host": {"lattice_angstrom": [[11.065, -0.025, -0.082], [-0.024, 11.405, -0.085], [-0.082, -0.088, 11.053]], "positions_angstrom": {"In1": [8.84, 1.53, 5.08], "In2": [5.05, 3.74, 8.71], "In3": [10.46, 8.5, 9.75], "In4": [7.04, 4.01, 0.15], "In5": [0.55, 2.25, 2.66], "In6": [8.77, 4.31, 2.78], "In7": [9.03, 1.55, -0.04], "In8": [5.13, 9.48, 7.34], "In9": [0.95, 8.67, 1.76], "In10": [2.78, 7.56, 5.02], "In11": [3.5, 0.3, 2.47], "In12": [4.04, 6.33, 2.35], "In13": [6.45, 11.08, 4.79], "In14": [0.79, 10.84, 4.86], "In15": [10.57, 0.5, 8.07], "In16": [8.68, 9.42, 6.64], "In17": [0.68, 5.56, 2.95], "In18": [6.05, 3.69, 5.42], "In19": [9.14, 5.66, 5.47], "In20": [1.12, 0.3, 11.08], "In21": [3.44, 1.23, 5.98], "In22": [7.94, 6.73, 8.48], "In23": [7.13, 9.77, 10.16], "In24": [9.36, 10.49, 2.14], "In25": [3.61, 3.4, 1.03], "In26": [8.83, 3.24, 8.22], "In27": [1.51, 9.59, 7.67], "In28": [0.26, 3.2, 5.63], "In29": [6.09, 9.17, 1.9], "In30": [4.16, 6.69, 7.74], "In31": [2.34, 1.89, 8.66], "In32": [6.37, 7.32, 4.93], "In33": [6.74, 1.19, 2.37], "In34": [3.03, 4.42, 5.59], "In35": [4.85, 0.81, 10.42], "In36": [8.91, 7.4, 1.44], "In37": [6.61, 1.07, 7.85], "In38": [2.28, 6.29, -0.33], "In39": [5.52, 6.6, 10.56], "In40": [0.46, 5.95, 7.73], "In41": [3.27, 9.35, 10.58], "O42": [2.46, 5.11, 1.43], "O43": [6.79, 9.26, 5.71], "O44": [5.92, 10.83, 8.83], "O45": [1.77, 0.32, 7.19], "O46": [2.2, 1.81, 1.49], "O47": [1.46, 8.16, 10.7], "O48": [3.85, 5.66, 9.51], "O49": [8.24, 0.14, 3.56], "O50": [5.25, 4.88, 1.05], "O51": [11.07, 9.81, 3.15], "O52": [3.38, 8.84, 8.47], "O53": [11.06, 6.64, 1.18], "O54": [1.44, 3.82, 3.94], "O55": [8.21, 5.45, 1.16], "O56": [10.47, 10.43, 6.42], "O57": [7.01, 3.02, 7.22], "O58": [8.24, 7.32, 6.39], "O59": [6.63, 5.13, 9.47], "O60": [3.58, 2.87, 10.08], "O61": [9.71, 6.15, 3.46], "O62": [7.8, 11.31, 0.62], "O63": [2.48, 11.9, 4.15], "O64": [3.86, 5.81, 4.33], "O65": [0.76, 5.15, 9.63], "O66": [1.99, 7.34, 3.07], "O67": [10.56, 0.79, 1.21], "O68": [7.02, 8.07, 0.27], "O69": [0.31, 10.41, 9.38], "O70": [11.19, 5.28, 5.73], "O71": [10.65, 3.9, 1.74], "O72": [10.04, 2.18, 6.87], "O73": [2.97, 0.06, 9.98], "O74": [0.15, 7.96, 7.95], "O75": [4.93, 11.21, 6.18], "O76": [8.68, 1.02, 8.98], "O77": [7.92, 2.69, 1.58], "O78": [5.33, 7.76, 3.17], "O79": [5.12, 10.16, 11.28], "O80": [4.01, 7.57, 0.57], "O81": [4.88, 1.68, 1.44], "O82": [0.49, 1.75, 9.63], "O83": [9.27, 5.19, 7.66], "O84": [5.41, 10.93, 2.96], "O85": [4.22, 2.85, 4.88], "O86": [8.98, 3.46, 10.27], "O87": [7.91, 0.17, 6.43], "O88": [4.85, 4.81, 6.9], "O89": [4.44, 1.85, 7.85], "O90": [9.27, 6.75, 10.09], "O91": [8.03, 8.84, 2.69], "O92": [10.06, 9.13, 0.68], "O93": [2.37, 6.24, 6.73], "O94": [9.25, 3.55, 4.64], "O95": [10.9, 1.33, 4.36], "O96": [4.63, 7.86, 6.05], "O97": [5.95, 7.7, 8.6], "O98": [6.3, 2.27, 9.95], "O99": [6.77, 1.96, 4.41], "O100": [7.1, 5.35, 4.65], "O101": [8.53, 9.07, 8.74], "O102": [2.01, 3.03, 6.82], "O103": [2.29, 10.34, 1.26], "O104": [1.96, 9.29, 5.66], "Al105": [10.3, 5.1, -0.12]}}, "gap_in_hse06_ev": 2.11, "gap_in_r2scan_ev": 1.12, "levels": [{"charges": "+1/0", "above_valence_edge_in_hse06_ev": 0.28, "below_conduction_edge_in_hse06_ev": 1.83, "above_valence_edge_in_r2scan_ev": -0.34, "notes_on_hse06": ["Here the spin changes on the atoms beside the Al, and hardly on the Al itself."]}, {"charges": "0/−1", "above_valence_edge_in_hse06_ev": null, "below_conduction_edge_in_hse06_ev": null, "notes_on_hse06": ["Here there is no value, as a carrier is spread over the cell at charge −1."]}], "vertical_levels": [{"from_charge": "+1", "to_charge": "0", "above_valence_edge_in_hse06_ev": 1.86, "below_conduction_edge_in_hse06_ev": 0.25}], "states_in_hse06": [{"charge": "+1", "unpaired_electrons": 1, "carriers": "on or beside the defect", "lowest_of_the_charges_tried_at_fermi_levels": "below 0.28 eV", "formation_energy_in_r2scan_ev": -3.22, "correction_included_in_hse06_ev": -0.02, "bonds_of_the_added_Al": "O at 1.75, O at 1.76, O at 1.77, O at 1.77 Å", "atoms_with_most_spin": [{"atom": "O53", "spin": 0.6, "from_the_added_atom_angstrom": 1.8, "bonds": "Al at 1.77, In at 2.16 Å"}, {"atom": "O71", "spin": 0.36, "from_the_added_atom_angstrom": 3.1, "bonds": "In at 2.13, In at 2.20, In at 2.34 Å"}], "other_minima": [{"uncorrected_energy_over_this_in_hse06_ev": -0.36, "unpaired_electrons": 1, "carriers": "some trapped elsewhere in the film"}, {"uncorrected_energy_over_this_in_hse06_ev": -0.15, "unpaired_electrons": 1, "carriers": "some trapped elsewhere in the film"}, {"uncorrected_energy_over_this_in_hse06_ev": -0.12, "unpaired_electrons": 1, "carriers": "some trapped elsewhere in the film"}], "unpaired_electrons_tried_in_either_method": [1], "starts": {"HSE06": 4, "r²SCAN": 15}, "largest_force_ev_per_angstrom": 0.016, "relaxed_positions_of_atoms_that_moved_over_0.15_angstrom": {"In5": [0.79, 1.99, 2.86], "In6": [8.97, 4.12, 2.65], "In7": [9.79, 2.07, 0.02], "In9": [1.0, 8.78, 1.9], "In12": [4.18, 6.25, 2.29], "In13": [6.39, 11.25, 4.87], "In17": [0.84, 5.44, 2.9], "In19": [9.13, 5.73, 5.33], "In23": [7.03, 9.61, 10.17], "In24": [9.29, 10.29, 2.25], "In26": [8.83, 3.4, 8.18], "In32": [6.5, 7.55, 4.8], "In33": [6.89, 1.07, 2.27], "In36": [8.76, 7.18, 1.62], "In37": [6.82, 1.16, 8.12], "In40": [0.51, 6.11, 7.57], "O43": [6.76, 9.41, 5.8], "O47": [1.38, 8.02, 10.89], "O53": [10.97, 5.67, 0.89], "O55": [7.93, 5.34, 1.39], "O58": [8.35, 7.46, 6.29], "O61": [9.85, 6.04, 3.28], "O62": [7.66, 10.79, 0.92], "O63": [2.36, 12.05, 4.07], "O64": [3.68, 5.81, 4.21], "O65": [0.67, 5.28, 9.47], "O66": [1.81, 7.31, 3.06], "O67": [10.68, 0.65, 1.29], "O68": [7.0, 7.95, 0.35], "O71": [10.73, 3.47, 1.65], "O75": [4.65, 11.11, 5.96], "O76": [8.8, 1.28, 9.2], "O77": [8.08, 2.53, 1.38], "O78": [5.2, 7.86, 3.15], "O83": [9.25, 5.32, 7.57], "O86": [9.21, 3.85, 10.19], "O87": [7.88, 0.28, 6.54], "O91": [7.93, 8.56, 2.99], "O92": [10.08, 8.73, 0.94], "O95": [10.87, 1.33, 4.5], "O100": [7.06, 5.5, 4.76], "Al105": [10.32, 5.36, -0.73]}}, {"charge": "0", "unpaired_electrons": 0, "lowest_of_the_charges_tried_at_fermi_levels": "above 0.28 eV", "formation_energy_in_r2scan_ev": -3.56, "bonds_of_the_added_Al": "O at 1.75, O at 1.76, O at 1.78, O at 1.78 Å", "other_minima": [{"uncorrected_energy_over_this_in_hse06_ev": 0.21, "unpaired_electrons": 0}], "unpaired_electrons_tried_in_either_method": [0], "starts": {"HSE06": 3, "r²SCAN": 11}, "largest_force_ev_per_angstrom": 0.018, "relaxed_positions_of_atoms_that_moved_over_0.15_angstrom": {"In5": [0.79, 1.98, 2.88], "In6": [8.94, 4.1, 2.67], "In7": [9.84, 2.14, 0.09], "In13": [6.37, 11.25, 4.86], "In17": [0.75, 5.36, 2.72], "In23": [7.05, 9.63, 10.16], "In24": [9.33, 10.33, 2.21], "In26": [8.86, 3.41, 8.24], "In29": [6.23, 9.2, 1.91], "In32": [6.44, 7.5, 4.83], "In33": [6.89, 1.06, 2.26], "In36": [8.92, 7.16, 1.58], "In37": [6.85, 1.17, 8.14], "In40": [0.48, 6.1, 7.6], "O43": [6.75, 9.39, 5.76], "O53": [10.93, 6.14, 0.89], "O55": [7.95, 5.35, 1.39], "O58": [8.33, 7.45, 6.28], "O61": [9.83, 5.99, 3.32], "O62": [7.65, 10.82, 0.9], "O63": [2.36, 12.03, 4.07], "O65": [0.64, 5.3, 9.51], "O66": [1.86, 7.26, 3.02], "O67": [10.68, 0.6, 1.27], "O71": [10.72, 3.39, 1.76], "O75": [4.64, 11.1, 5.96], "O76": [8.81, 1.34, 9.23], "O77": [8.06, 2.54, 1.38], "O82": [0.5, 1.76, 9.8], "O83": [9.19, 5.31, 7.55], "O86": [9.26, 3.91, 10.25], "O87": [7.87, 0.27, 6.54], "O91": [8.04, 8.58, 2.89], "O92": [10.1, 8.86, 0.85], "O95": [10.88, 1.31, 4.52], "O100": [7.05, 5.47, 4.79], "Al105": [10.32, 5.48, -0.61]}}, {"charge": "−1", "unpaired_electrons": 1, "carriers": "some spread over the cell", "bonds_of_the_added_Al": "O at 1.75, O at 1.75, O at 1.78, O at 1.78 Å", "atoms_with_most_spin": [{"atom": "In11", "spin": 0.02, "from_the_added_atom_angstrom": 7.5, "bonds": "O at 2.08, O at 2.10, O at 2.14, O at 2.20, O at 2.23 Å"}], "other_minima": [{"uncorrected_energy_over_this_in_hse06_ev": 0.22, "unpaired_electrons": 1}], "unpaired_electrons_tried_in_either_method": [1], "starts": {"HSE06": 3, "r²SCAN": 16}, "largest_force_ev_per_angstrom": 0.007, "relaxed_positions_of_atoms_that_moved_over_0.15_angstrom": {"In5": [0.79, 1.97, 2.88], "In6": [8.94, 4.09, 2.67], "In7": [9.84, 2.14, 0.09], "In13": [6.37, 11.25, 4.87], "In17": [0.75, 5.36, 2.71], "In20": [1.2, 0.2, 11.15], "In23": [7.05, 9.63, 10.16], "In24": [9.33, 10.33, 2.22], "In26": [8.85, 3.41, 8.24], "In32": [6.46, 7.51, 4.8], "In33": [6.89, 1.07, 2.26], "In36": [8.91, 7.16, 1.59], "In37": [6.83, 1.18, 8.13], "In40": [0.49, 6.1, 7.59], "O43": [6.75, 9.4, 5.76], "O53": [10.93, 6.13, 0.88], "O55": [7.95, 5.35, 1.4], "O58": [8.33, 7.45, 6.28], "O61": [9.83, 5.99, 3.32], "O62": [7.65, 10.81, 0.91], "O63": [2.35, 12.03, 4.07], "O65": [0.64, 5.29, 9.5], "O66": [1.86, 7.25, 3.01], "O67": [10.67, 0.6, 1.28], "O71": [10.72, 3.39, 1.76], "O75": [4.64, 11.09, 5.96], "O76": [8.8, 1.34, 9.23], "O77": [8.06, 2.54, 1.38], "O82": [0.5, 1.75, 9.81], "O83": [9.2, 5.3, 7.55], "O86": [9.26, 3.91, 10.25], "O87": [7.87, 0.27, 6.54], "O91": [8.02, 8.57, 2.91], "O92": [10.09, 8.85, 0.85], "O95": [10.87, 1.31, 4.53], "O100": [7.05, 5.48, 4.77], "Al105": [10.32, 5.47, -0.62]}}]}